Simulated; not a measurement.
{"series": "Selective deposition: a layer of CF₃COOH [trifluoroacetic acid] on each surface", "what_changes": "the surface", "about": "These values are gathered from the members' own records, and the series may have further members that aren't given here. A pair of members is compared in the methods that have both. The methods disagree on it if two put it in opposite orders, each by more than any stated margin, and it's otherwise too close to tell if one is within that margin. Signs are counted likewise. A percentage is null where the mean size is within the margin. Agreement between methods doesn't show that they're right.", "quantities": [{"quantity": "the energy of adding the first molecule, in eV", "methods_and_checks": [{"for": ["amorphous Al₂O₃ with 7.2 OH per nm²", "amorphous HfO₂ with 6.7 OH per nm²", "amorphous SiO₂ with 4.1 OH per nm²", "amorphous Si₃N₄ with 4.3 NH₂ and 4.3 NH per nm²", "methylated amorphous SiO₂ (a model of SiOCH), with 2.8 Si–CH₃ and 1.4 OH per nm²"], "about": "Plane-wave PAW DFT on slabs in the DFT code, with no zero-point terms. Learned potentials proposed the packings, r²SCAN+rVV10 relaxed them, and any other method is a single point on those. Each energy is that of its own equation, and the full layer is by our own criterion. A lower packing may exist. This method's transition states missed our check against measurements: r²SCAN+rVV10 put 18 of 19, mostly of small molecules on silicon and metals, lower against the gas than experiments do, and was off by 0.38 eV on average (76% of their mean size, or 3.7 decades in a rate at 250 °C), and rev-vdW-DF2 by 0.30 eV (59%). A second check judged r²SCAN+rVV10's mean errors by pass marks that we fixed beforehand. Its measurements are mostly of small molecules, and its desorptions mostly of weakly bound ones, near 200 K. The 55 free-energy barriers to desorption from metals were 22% off, mostly too high, which passes, but is no better than guessing one value for all (rev-vdW-DF2 was 30% off, mostly too low, and misses). Without Au and Ag r²SCAN+rVV10's error is 32%, which would miss. The 31 on bare oxides and graphite were 18% off, which passes (rev-vdW-DF2 was 29% off, and misses). The 20 prefactors of desorption were 1.5 decades off, mostly too high, which only just passes, but is no better than guessing one value for all. The 16 free-energy barriers to a first reaction on metals were 26% off, mostly too low, which misses (rev-vdW-DF2 was 26% off, mostly too low, and misses). The 14 free-energy barriers to a layer's decomposition on metals were 51% off, mostly too high, which misses, and is no better than guessing one value for all (rev-vdW-DF2 was 50% off, and misses). The worst was four times too high, in a perfect layer that left its fragments no free site, and 3 more layers gave no value. The 10 chances that a precursor reacts at a collision were 4.2 decades off, too high in 8, which misses, and is no better than guessing one value for all (rev-vdW-DF2 was 4.0 decades off, too high in 8, and misses). About half of those references are our estimates from the dose that saturates a face, whereas the calculation is for its best site. The 12 chances that H₂ or CH₄ reacts at a collision with a metal were 1.6 decades off, too high in 12, which passes (rev-vdW-DF2 was 1.0 decades off, too high in 10, and passes). The 43 full layers' densities were 27% off, which misses. On metals the outcome was right for 42 of 43 molecules that react on heating, and 18 of 27 that leave whole, which misses. Another 5 of its slowest cases hadn't ended. No rate was checked for a precursor of Mo, Ru or Hf, on a native oxide, or for any precursor on a layer. These are calculated steps on ideal slabs, and no forecast of whether or where a film grows, even where the methods agree. A rule that we built on such steps called 22 of 50 published cases of selective deposition rightly (44%), where always saying “no selectivity” gets 25."}, {"for": ["bare Cu(111)", "bare Mo(110)", "bare Ru(0001)", "bare TiN(100)", "bare W(110)"], "about": "Plane-wave PAW DFT on slabs in the DFT code, with no zero-point terms. Learned potentials proposed the packings, r²SCAN+rVV10 relaxed them, and any other method is a single point on those. Each energy is that of its own equation, and the full layer is by our own criterion. A lower packing may exist. This method's transition states missed our check against measurements: r²SCAN+rVV10 put 18 of 19, mostly of small molecules on silicon and metals, lower against the gas than experiments do, and was off by 0.38 eV on average (76% of their mean size, or 3.7 decades in a rate at 250 °C), and rev-vdW-DF2 by 0.30 eV (59%). A second check judged r²SCAN+rVV10's mean errors by pass marks that we fixed beforehand. Its measurements are mostly of small molecules, and its desorptions mostly of weakly bound ones, near 200 K. The 55 free-energy barriers to desorption from metals were 22% off, mostly too high, which passes, but is no better than guessing one value for all (rev-vdW-DF2 was 30% off, mostly too low, and misses). Without Au and Ag r²SCAN+rVV10's error is 32%, which would miss. The 31 on bare oxides and graphite were 18% off, which passes (rev-vdW-DF2 was 29% off, and misses). The 20 prefactors of desorption were 1.5 decades off, mostly too high, which only just passes, but is no better than guessing one value for all. The 16 free-energy barriers to a first reaction on metals were 26% off, mostly too low, which misses (rev-vdW-DF2 was 26% off, mostly too low, and misses). The 14 free-energy barriers to a layer's decomposition on metals were 51% off, mostly too high, which misses, and is no better than guessing one value for all (rev-vdW-DF2 was 50% off, and misses). The worst was four times too high, in a perfect layer that left its fragments no free site, and 3 more layers gave no value. The 10 chances that a precursor reacts at a collision were 4.2 decades off, too high in 8, which misses, and is no better than guessing one value for all (rev-vdW-DF2 was 4.0 decades off, too high in 8, and misses). About half of those references are our estimates from the dose that saturates a face, whereas the calculation is for its best site. The 12 chances that H₂ or CH₄ reacts at a collision with a metal were 1.6 decades off, too high in 12, which passes (rev-vdW-DF2 was 1.0 decades off, too high in 10, and passes). The 43 full layers' densities were 27% off, which misses. On metals the outcome was right for 42 of 43 molecules that react on heating, and 18 of 27 that leave whole, which misses. Another 5 of its slowest cases hadn't ended. No rate was checked for a precursor of Mo, Ru or Hf, on a native oxide, or for any precursor on a layer. The agreement is also counted without RPBE, for lack of a dispersion term. These are calculated steps on ideal slabs, and no forecast of whether or where a film grows, even where the methods agree. A rule that we built on such steps called 22 of 50 published cases of selective deposition rightly (44%), where always saying “no selectivity” gets 25."}], "members": [{"member": "amorphous Al₂O₃ with 7.2 OH per nm²", "note": "CF₃COOH + OH* → C₂O₂F₃* + H₂O, up to 3.6 per nm².", "r²SCAN+rVV10": -1.01, "rev-vdW-DF2": -0.84, "optB88-vdW": -0.95, "HSE06-D3(BJ)": -0.95, "ωB97M-V": -1.08}, {"member": "amorphous HfO₂ with 6.7 OH per nm²", "note": "CF₃COOH + OH* → C₂O₂F₃* + H₂O, up to 4.2 per nm².", "r²SCAN+rVV10": -0.93, "rev-vdW-DF2": -0.79, "optB88-vdW": -0.89, "HSE06-D3(BJ)": -0.88, "ωB97M-V": -0.93}, {"member": "amorphous SiO₂ with 4.1 OH per nm²", "note": "CF₃COOH + OH* → C₂O₂F₃* + H₂O, up to 3.4 per nm².", "r²SCAN+rVV10": -0.07, "rev-vdW-DF2": -0.05, "optB88-vdW": -0.14, "HSE06-D3(BJ)": -0.09, "ωB97M-V": -0.08}, {"member": "amorphous Si₃N₄ with 4.3 NH₂ and 4.3 NH per nm²", "note": "CF₃COOH + NH₂* → C₂O₂F₃* + NH₃, up to 3.4 per nm².", "r²SCAN+rVV10": -0.97, "rev-vdW-DF2": -0.9, "optB88-vdW": -1.02, "HSE06-D3(BJ)": -0.91, "ωB97M-V": -0.99}, {"member": "bare Cu(111)", "note": "CF₃COOH → C₂O₂F₃* + ½ H₂ (scission of its O–H bond), up to 6.1 per nm².", "r²SCAN+rVV10": -0.92, "rev-vdW-DF2": -0.62, "optB88-vdW": -0.74, "RPBE": 0.07}, {"member": "bare Mo(110)", "note": "CF₃COOH → C₂OF₃* + O* + ½ H₂ (scission of its O–H bond, in whose relaxed product other bonds changed too (C–O parted)), up to 3.9 per nm². Its own record lists a doubt.", "r²SCAN+rVV10": -4.49, "rev-vdW-DF2": -4.17, "optB88-vdW": -4.26, "RPBE": -2.82}, {"member": "bare Ru(0001)", "note": "CF₃COOH → C₂O₂F₃* + ½ H₂ (scission of its O–H bond), up to 6.3 per nm².", "r²SCAN+rVV10": -1.59, "rev-vdW-DF2": -1.36, "optB88-vdW": -1.47, "RPBE": -0.6}, {"member": "bare TiN(100)", "note": "CF₃COOH → C₂O₂F₃* + ½ H₂ (scission of its O–H bond at the face's N), up to 5.6 per nm².", "r²SCAN+rVV10": -2.78, "rev-vdW-DF2": -2.46, "optB88-vdW": -2.65, "RPBE": -1.79}, {"member": "bare W(110)", "note": "CF₃COOH → C₂OF₃* + O* + ½ H₂ (scission of its O–H bond, in whose relaxed product other bonds changed too (C–O parted)), up to 3.4 per nm². Its own record lists a doubt.", "r²SCAN+rVV10": -4.53, "rev-vdW-DF2": -4.06, "optB88-vdW": -4.12, "RPBE": -2.71}, {"member": "methylated amorphous SiO₂ (a model of SiOCH), with 2.8 Si–CH₃ and 1.4 OH per nm²", "note": "CF₃COOH + OH* → C₂O₂F₃* + H₂O, up to 0.7 per nm². Its own record lists a doubt.", "r²SCAN+rVV10": -0.03, "rev-vdW-DF2": 0.03, "optB88-vdW": -0.07, "HSE06-D3(BJ)": -0.01, "ωB97M-V": -0.07}], "agreement": {"margin": 0.03, "all methods but RPBE": {"on_each_member's_sign": {"agree": 9, "disagree": 0, "too_close_to_tell": 1}, "on_each_pair's_order": {"agree": 40, "disagree": 2, "too_close_to_tell": 3}}, "all methods": {"on_each_member's_sign": {"agree": 8, "disagree": 1, "too_close_to_tell": 1}, "on_each_pair's_order": {"agree": 40, "disagree": 2, "too_close_to_tell": 3}}, "rev-vdW-DF2 against r²SCAN+rVV10": {"on_each_member's_sign": {"agree": 9, "disagree": 0, "too_close_to_tell": 1}, "on_each_pair's_order": {"agree": 42, "disagree": 2, "too_close_to_tell": 1}, "mean_difference": 0.21, "mean_absolute_difference_as_percent_of_the_mean_size": 12.1, "mean_absolute_difference_in_changes_between_members_as_percent_of_their_mean_size": 9.3}, "optB88-vdW against r²SCAN+rVV10": {"on_each_member's_sign": {"agree": 9, "disagree": 0, "too_close_to_tell": 1}, "on_each_pair's_order": {"agree": 42, "disagree": 2, "too_close_to_tell": 1}, "mean_difference": 0.101, "mean_absolute_difference_as_percent_of_the_mean_size": 7.7, "mean_absolute_difference_in_changes_between_members_as_percent_of_their_mean_size": 9.3}, "HSE06-D3(BJ) against r²SCAN+rVV10": {"on_each_member's_sign": {"agree": 4, "disagree": 0, "too_close_to_tell": 1}, "on_each_pair's_order": {"agree": 9, "disagree": 0, "too_close_to_tell": 1}, "mean_difference": 0.034, "mean_absolute_difference_as_percent_of_the_mean_size": 7.0, "mean_absolute_difference_in_changes_between_members_as_percent_of_their_mean_size": 7.0}, "ωB97M-V against r²SCAN+rVV10": {"on_each_member's_sign": {"agree": 4, "disagree": 0, "too_close_to_tell": 1}, "on_each_pair's_order": {"agree": 9, "disagree": 0, "too_close_to_tell": 1}, "mean_difference": -0.028, "mean_absolute_difference_as_percent_of_the_mean_size": 4.7, "mean_absolute_difference_in_changes_between_members_as_percent_of_their_mean_size": 5.9}, "RPBE against r²SCAN+rVV10": {"on_each_member's_sign": {"agree": 4, "disagree": 1}, "on_each_pair's_order": {"agree": 9, "disagree": 1}, "mean_difference": 1.29, "mean_absolute_difference_as_percent_of_the_mean_size": 45.1, "mean_absolute_difference_in_changes_between_members_as_percent_of_their_mean_size": 23.1}}}, {"quantity": "the mean energy of adding a molecule, up to the full layer, in eV", "methods_and_checks": [{"for": ["amorphous Al₂O₃ with 7.2 OH per nm²", "amorphous HfO₂ with 6.7 OH per nm²", "amorphous SiO₂ with 4.1 OH per nm²", "amorphous Si₃N₄ with 4.3 NH₂ and 4.3 NH per nm²", "methylated amorphous SiO₂ (a model of SiOCH), with 2.8 Si–CH₃ and 1.4 OH per nm²"], "about": "Plane-wave PAW DFT on slabs in the DFT code, with no zero-point terms. Learned potentials proposed the packings, r²SCAN+rVV10 relaxed them, and any other method is a single point on those. Each energy is that of its own equation, and the full layer is by our own criterion. A lower packing may exist. This method's transition states missed our check against measurements: r²SCAN+rVV10 put 18 of 19, mostly of small molecules on silicon and metals, lower against the gas than experiments do, and was off by 0.38 eV on average (76% of their mean size, or 3.7 decades in a rate at 250 °C), and rev-vdW-DF2 by 0.30 eV (59%). A second check judged r²SCAN+rVV10's mean errors by pass marks that we fixed beforehand. Its measurements are mostly of small molecules, and its desorptions mostly of weakly bound ones, near 200 K. The 55 free-energy barriers to desorption from metals were 22% off, mostly too high, which passes, but is no better than guessing one value for all (rev-vdW-DF2 was 30% off, mostly too low, and misses). Without Au and Ag r²SCAN+rVV10's error is 32%, which would miss. The 31 on bare oxides and graphite were 18% off, which passes (rev-vdW-DF2 was 29% off, and misses). The 20 prefactors of desorption were 1.5 decades off, mostly too high, which only just passes, but is no better than guessing one value for all. The 16 free-energy barriers to a first reaction on metals were 26% off, mostly too low, which misses (rev-vdW-DF2 was 26% off, mostly too low, and misses). The 14 free-energy barriers to a layer's decomposition on metals were 51% off, mostly too high, which misses, and is no better than guessing one value for all (rev-vdW-DF2 was 50% off, and misses). The worst was four times too high, in a perfect layer that left its fragments no free site, and 3 more layers gave no value. The 10 chances that a precursor reacts at a collision were 4.2 decades off, too high in 8, which misses, and is no better than guessing one value for all (rev-vdW-DF2 was 4.0 decades off, too high in 8, and misses). About half of those references are our estimates from the dose that saturates a face, whereas the calculation is for its best site. The 12 chances that H₂ or CH₄ reacts at a collision with a metal were 1.6 decades off, too high in 12, which passes (rev-vdW-DF2 was 1.0 decades off, too high in 10, and passes). The 43 full layers' densities were 27% off, which misses. On metals the outcome was right for 42 of 43 molecules that react on heating, and 18 of 27 that leave whole, which misses. Another 5 of its slowest cases hadn't ended. No rate was checked for a precursor of Mo, Ru or Hf, on a native oxide, or for any precursor on a layer. These are calculated steps on ideal slabs, and no forecast of whether or where a film grows, even where the methods agree. A rule that we built on such steps called 22 of 50 published cases of selective deposition rightly (44%), where always saying “no selectivity” gets 25."}, {"for": ["bare Cu(111)", "bare Mo(110)", "bare Ru(0001)", "bare TiN(100)", "bare W(110)"], "about": "Plane-wave PAW DFT on slabs in the DFT code, with no zero-point terms. Learned potentials proposed the packings, r²SCAN+rVV10 relaxed them, and any other method is a single point on those. Each energy is that of its own equation, and the full layer is by our own criterion. A lower packing may exist. This method's transition states missed our check against measurements: r²SCAN+rVV10 put 18 of 19, mostly of small molecules on silicon and metals, lower against the gas than experiments do, and was off by 0.38 eV on average (76% of their mean size, or 3.7 decades in a rate at 250 °C), and rev-vdW-DF2 by 0.30 eV (59%). A second check judged r²SCAN+rVV10's mean errors by pass marks that we fixed beforehand. Its measurements are mostly of small molecules, and its desorptions mostly of weakly bound ones, near 200 K. The 55 free-energy barriers to desorption from metals were 22% off, mostly too high, which passes, but is no better than guessing one value for all (rev-vdW-DF2 was 30% off, mostly too low, and misses). Without Au and Ag r²SCAN+rVV10's error is 32%, which would miss. The 31 on bare oxides and graphite were 18% off, which passes (rev-vdW-DF2 was 29% off, and misses). The 20 prefactors of desorption were 1.5 decades off, mostly too high, which only just passes, but is no better than guessing one value for all. The 16 free-energy barriers to a first reaction on metals were 26% off, mostly too low, which misses (rev-vdW-DF2 was 26% off, mostly too low, and misses). The 14 free-energy barriers to a layer's decomposition on metals were 51% off, mostly too high, which misses, and is no better than guessing one value for all (rev-vdW-DF2 was 50% off, and misses). The worst was four times too high, in a perfect layer that left its fragments no free site, and 3 more layers gave no value. The 10 chances that a precursor reacts at a collision were 4.2 decades off, too high in 8, which misses, and is no better than guessing one value for all (rev-vdW-DF2 was 4.0 decades off, too high in 8, and misses). About half of those references are our estimates from the dose that saturates a face, whereas the calculation is for its best site. The 12 chances that H₂ or CH₄ reacts at a collision with a metal were 1.6 decades off, too high in 12, which passes (rev-vdW-DF2 was 1.0 decades off, too high in 10, and passes). The 43 full layers' densities were 27% off, which misses. On metals the outcome was right for 42 of 43 molecules that react on heating, and 18 of 27 that leave whole, which misses. Another 5 of its slowest cases hadn't ended. No rate was checked for a precursor of Mo, Ru or Hf, on a native oxide, or for any precursor on a layer. The agreement is also counted without RPBE, for lack of a dispersion term. These are calculated steps on ideal slabs, and no forecast of whether or where a film grows, even where the methods agree. A rule that we built on such steps called 22 of 50 published cases of selective deposition rightly (44%), where always saying “no selectivity” gets 25."}], "members": [{"member": "amorphous Al₂O₃ with 7.2 OH per nm²", "note": "CF₃COOH + OH* → C₂O₂F₃* + H₂O, up to 3.6 per nm².", "r²SCAN+rVV10": -0.75, "rev-vdW-DF2": -0.65, "optB88-vdW": -0.78, "HSE06-D3(BJ)": -0.69, "ωB97M-V": -0.76}, {"member": "amorphous HfO₂ with 6.7 OH per nm²", "note": "CF₃COOH + OH* → C₂O₂F₃* + H₂O, up to 4.2 per nm².", "r²SCAN+rVV10": -0.69, "rev-vdW-DF2": -0.53, "optB88-vdW": -0.67, "HSE06-D3(BJ)": -0.59, "ωB97M-V": -0.69}, {"member": "amorphous SiO₂ with 4.1 OH per nm²", "note": "CF₃COOH + OH* → C₂O₂F₃* + H₂O, up to 3.4 per nm².", "r²SCAN+rVV10": 0.11, "rev-vdW-DF2": 0.19, "optB88-vdW": 0.04, "HSE06-D3(BJ)": 0.18, "ωB97M-V": 0.07}, {"member": "amorphous Si₃N₄ with 4.3 NH₂ and 4.3 NH per nm²", "note": "CF₃COOH + NH₂* → C₂O₂F₃* + NH₃, up to 3.4 per nm².", "r²SCAN+rVV10": -0.66, "rev-vdW-DF2": -0.56, "optB88-vdW": -0.7, "HSE06-D3(BJ)": -0.56, "ωB97M-V": -0.68}, {"member": "bare Cu(111)", "note": "CF₃COOH → C₂O₂F₃* + ½ H₂ (scission of its O–H bond), up to 6.1 per nm².", "r²SCAN+rVV10": -1.04, "rev-vdW-DF2": -0.62, "optB88-vdW": -0.83, "RPBE": 0.56}, {"member": "bare Mo(110)", "note": "CF₃COOH → C₂OF₃* + O* + ½ H₂ (scission of its O–H bond, in whose relaxed product other bonds changed too (C–O parted)), up to 3.9 per nm². Its own record lists a doubt.", "r²SCAN+rVV10": -3.87, "rev-vdW-DF2": -3.49, "optB88-vdW": -3.58, "RPBE": -2.0}, {"member": "bare Ru(0001)", "note": "CF₃COOH → C₂O₂F₃* + ½ H₂ (scission of its O–H bond), up to 6.3 per nm².", "r²SCAN+rVV10": -1.68, "rev-vdW-DF2": -1.3, "optB88-vdW": -1.48, "RPBE": 0.06}, {"member": "bare TiN(100)", "note": "CF₃COOH → C₂O₂F₃* + ½ H₂ (scission of its O–H bond at the face's N), up to 5.6 per nm².", "r²SCAN+rVV10": -2.62, "rev-vdW-DF2": -2.24, "optB88-vdW": -2.51, "RPBE": -1.14}, {"member": "bare W(110)", "note": "CF₃COOH → C₂OF₃* + O* + ½ H₂ (scission of its O–H bond, in whose relaxed product other bonds changed too (C–O parted)), up to 3.4 per nm². Its own record lists a doubt.", "r²SCAN+rVV10": -4.21, "rev-vdW-DF2": -3.76, "optB88-vdW": -3.84, "RPBE": -2.3}, {"member": "methylated amorphous SiO₂ (a model of SiOCH), with 2.8 Si–CH₃ and 1.4 OH per nm²", "note": "CF₃COOH + OH* → C₂O₂F₃* + H₂O, up to 0.7 per nm². Its own record lists a doubt.", "r²SCAN+rVV10": -0.03, "rev-vdW-DF2": 0.03, "optB88-vdW": -0.07, "HSE06-D3(BJ)": -0.01, "ωB97M-V": -0.07}], "agreement": {"margin": 0.03, "all methods but RPBE": {"on_each_member's_sign": {"agree": 9, "disagree": 0, "too_close_to_tell": 1}, "on_each_pair's_order": {"agree": 43, "disagree": 0, "too_close_to_tell": 2}}, "all methods": {"on_each_member's_sign": {"agree": 7, "disagree": 2, "too_close_to_tell": 1}, "on_each_pair's_order": {"agree": 43, "disagree": 0, "too_close_to_tell": 2}}, "rev-vdW-DF2 against r²SCAN+rVV10": {"on_each_member's_sign": {"agree": 9, "disagree": 0, "too_close_to_tell": 1}, "on_each_pair's_order": {"agree": 43, "disagree": 0, "too_close_to_tell": 2}, "mean_difference": 0.251, "mean_absolute_difference_as_percent_of_the_mean_size": 16.0, "mean_absolute_difference_in_changes_between_members_as_percent_of_their_mean_size": 10.6}, "optB88-vdW against r²SCAN+rVV10": {"on_each_member's_sign": {"agree": 9, "disagree": 0, "too_close_to_tell": 1}, "on_each_pair's_order": {"agree": 44, "disagree": 0, "too_close_to_tell": 1}, "mean_difference": 0.102, "mean_absolute_difference_as_percent_of_the_mean_size": 8.8, "mean_absolute_difference_in_changes_between_members_as_percent_of_their_mean_size": 10.5}, "HSE06-D3(BJ) against r²SCAN+rVV10": {"on_each_member's_sign": {"agree": 4, "disagree": 0, "too_close_to_tell": 1}, "on_each_pair's_order": {"agree": 9, "disagree": 0, "too_close_to_tell": 1}, "mean_difference": 0.07, "mean_absolute_difference_as_percent_of_the_mean_size": 15.6, "mean_absolute_difference_in_changes_between_members_as_percent_of_their_mean_size": 8.4}, "ωB97M-V against r²SCAN+rVV10": {"on_each_member's_sign": {"agree": 4, "disagree": 0, "too_close_to_tell": 1}, "on_each_pair's_order": {"agree": 9, "disagree": 0, "too_close_to_tell": 1}, "mean_difference": -0.022, "mean_absolute_difference_as_percent_of_the_mean_size": 4.9, "mean_absolute_difference_in_changes_between_members_as_percent_of_their_mean_size": 4.6}, "RPBE against r²SCAN+rVV10": {"on_each_member's_sign": {"agree": 3, "disagree": 2}, "on_each_pair's_order": {"agree": 10, "disagree": 0}, "mean_difference": 1.72, "mean_absolute_difference_as_percent_of_the_mean_size": 64.1, "mean_absolute_difference_in_changes_between_members_as_percent_of_their_mean_size": 13.2}}}]}